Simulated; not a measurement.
{"formula": "CdAl2S4", "space_group": "Fd-3m", "property": "band gap under pressure", "method": {"name": "r²SCAN, from cells of slightly less and more volume with the shape and atoms relaxed, at 0 K", "program": "dft", "known_error": "In our tests of r²SCAN on nine mostly stiff crystals without moments, the gap's dE/d ln V was on average 1.0 eV from the measured one and its dE/dP 7 meV per GPa, though a soft crystal's error per GPa can be many times that."}, "notes": ["The remaining notes are on the crystal's structure and ground state.", "A real form can lie above another if it is made at high pressure or temperature. DFT can also misrank two forms, as r²SCAN puts rutile above anatase, and hcp Co above bcc.", "The gap in r²SCAN is typically 20 to 30% too narrow, by our tests."], "caution": "Some of these results are doubtful; see the notes after them.", "values": {"gap_slope_with_pressure_meV_per_GPa": 4.4, "gap_slope_with_log_volume_eV": -0.39, "least_direct_gap_slope_with_log_volume_eV": -0.32, "hydrostatic_bulk_modulus_GPa": 88.5}, "measured": ["Measured on CdAl2S4 (defect chalcopyrite, I-4): bulk modulus 44.6 GPa (second-order Birch-Murnaghan fit, high-pressure X-ray diffraction).", "Measured on Al2CdS4 (I-4): bulk modulus 44.6 GPa (powder, high-pressure X-ray diffraction)."], "structure": {"origin_choice": 2, "cell": {"a": 10.3}, "sites": [["Cd", "8a", 0.125, 0.125, 0.125], ["Al", "16d", 0.5, 0.5, 0.5], ["S", "32e", 0.2643, 0.2643, 0.2643]], "relaxed_in": "r²SCAN", "starting_structure": "a calculated one from the Materials Project"}, "ground_state": {"method": "r²SCAN", "program": "dft", "energy_above_hull_meV_per_atom": 23, "band_gap_eV": 3.02, "magnetic_order": "none"}, "notes_on_the_results": {"notes": ["With 2% less and more volume (steps of 0.02 in ln V), and the shape and atoms relaxed, the pressure changes by +1.85 and −1.69 GPa, which is a bulk modulus of 88.5 GPa.", "The r²SCAN gap changes by +7 meV when squeezed and by −8 meV when stretched, so dE/d ln V is −0.39 eV and dE/dP is 4.4 meV per GPa.", "The least direct gap changes by +6 meV when squeezed and by −7 meV when stretched, so its dE/d ln V is −0.32 eV and its dE/dP is 3.6 meV per GPa.", "A slope of under 1 eV in the volume is within the method's error, so even its sign is unsure.", "The remaining notes are on the crystal's structure and ground state.", "The crystal lies 23 meV per atom above another structure of this formula, a measured one (COD 1537364) in space group I-4."]}, "run_times": {"this_property": ["r²SCAN relaxation in a fixed cell, 3 runs (14 atoms, 5×5×5 k-mesh): from 9 s (1 step) to 17 s (3 steps) on 4 vCPUs (AMD EPYC), summing to 39 s.", "r²SCAN single point with band energies, 3 runs (14 atoms, 4×4×4 k-mesh, bands at 9 k-points): 7 to 8 s each on 4 vCPUs (AMD EPYC), summing to 23 s.", "Together these used 4.1 vCPU-minutes."]}}